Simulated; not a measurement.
{"series": "Binding of C₂H₈N₂, to give Pt(II) with n × ethylenediamine, at a net charge of +2", "what_changes": "the number of ligands, n", "about": "These values are gathered from the members' own records, and the series may have further members that aren't given here. A pair of members is compared in the methods that have both. The methods disagree on it if two put it in opposite orders, each by more than any stated margin, and it's otherwise too close to tell if one is within that margin. Signs are counted likewise. A percentage is null where the mean size is within the margin. Agreement between methods doesn't show that they're right.", "quantities": [{"quantity": "log₁₀ K of binding, with 12 outer waters", "methods_and_checks": ["Single points in def2-TZVPD and SMD water, with any CCSD(T) in a local approximation (DLPNO) and near its basis limit, on B3LYP-D4's structures and vibrations of the lowest forms that a learned potential proposed, at 25 °C. Any CCSD(T) has ωB97M-V's outer waters. All methods share their arrangements, which scatter by about 6 kJ/mol a solute, so small differences between members may be chance. Against 553 binding constants that were measured, or follow from measured constants, ωB97M-V's values with 12 outer waters were 2.5 powers of ten off on average (50% of their mean size), with a mean error of +1.8. The other methods' average misses were: PBE0-D3(BJ) 3.3, r²SCAN-D4 2.9, CCSD(T) 2.5 (on 131). Between like-charged cases that differ only in the ion or the ligand, the 2741 changes were off by 67% of their measured mean size, and 92% of the 1754 of a power of ten or more had the right sign. Within one oxidation state, the 2708 changes were off by 67% of their measured mean size, and 92% of the 1736 of a power of ten or more had the right sign. The check of ωB97M-V, whose marks were 2 powers of ten, 50% and 85%, was missed."], "members": [{"member": "n = 1", "note": "[Pt(H₂O)₄]²⁺ + C₂H₈N₂ ⇌ [Pt(C₂H₈N₂)(H₂O)₂]²⁺ + 2 H₂O. Its record lists a doubt.", "ωB97M-V": 27.8, "PBE0-D3(BJ)": 29.9, "r²SCAN-D4": 27.7, "CCSD(T)": 31.1}, {"member": "n = 2", "note": "[Pt(C₂H₈N₂)(H₂O)₂]²⁺ + C₂H₈N₂ ⇌ [Pt(C₂H₈N₂)₂]²⁺ + 2 H₂O. Its record lists a doubt.", "ωB97M-V": 23.6, "PBE0-D3(BJ)": 24.0, "r²SCAN-D4": 22.3, "CCSD(T)": 26.5}], "agreement": {"margin": 0.5, "all methods": {"on_each_member's_sign": {"agree": 2, "disagree": 0}, "on_each_pair's_order": {"agree": 1, "disagree": 0}}, "PBE0-D3(BJ) against ωB97M-V": {"on_each_member's_sign": {"agree": 2, "disagree": 0}, "on_each_pair's_order": {"agree": 1, "disagree": 0}, "mean_difference": 1.25, "mean_absolute_difference_as_percent_of_the_mean_size": 4.9, "mean_absolute_difference_in_changes_between_members_as_percent_of_their_mean_size": 40.5}, "r²SCAN-D4 against ωB97M-V": {"on_each_member's_sign": {"agree": 2, "disagree": 0}, "on_each_pair's_order": {"agree": 1, "disagree": 0}, "mean_difference": -0.7, "mean_absolute_difference_as_percent_of_the_mean_size": 2.7, "mean_absolute_difference_in_changes_between_members_as_percent_of_their_mean_size": 28.6}, "CCSD(T) against ωB97M-V": {"on_each_member's_sign": {"agree": 2, "disagree": 0}, "on_each_pair's_order": {"agree": 1, "disagree": 0}, "mean_difference": 3.1, "mean_absolute_difference_as_percent_of_the_mean_size": 12.1, "mean_absolute_difference_in_changes_between_members_as_percent_of_their_mean_size": 9.5}}}, {"quantity": "log₁₀ K of binding, with no outer waters", "methods_and_checks": ["Single points in def2-TZVPD and SMD water, with any CCSD(T) in a local approximation (DLPNO) and near its basis limit, on B3LYP-D4's structures and vibrations of the lowest forms that a learned potential proposed, at 25 °C. Each species' form was chosen by ωB97M-V, allowing for outer waters, and so needn't be its lowest without them, or in another method. Against 553 binding constants that were measured, or follow from measured constants, ωB97M-V's values with no outer waters were 9.3 powers of ten off on average (185% of their mean size), with a mean error of +9.3. The other methods' average misses were: PBE0-D3(BJ) 10.0, r²SCAN-D4 10.1, LC-ωPBE-D3(BJ) 10.4, CCSD(T) 9.1 (on 188). Between like-charged cases that differ only in the ion or the ligand, the 2741 changes were off by 121% of their measured mean size, and 93% of the 1754 of a power of ten or more had the right sign. Within one oxidation state, the 2708 changes were off by 120% of their measured mean size, and 93% of the 1736 of a power of ten or more had the right sign. The check of ωB97M-V, whose marks were 2 powers of ten, 50% and 85%, was missed."], "members": [{"member": "n = 1", "note": "[Pt(H₂O)₄]²⁺ + C₂H₈N₂ ⇌ [Pt(C₂H₈N₂)(H₂O)₂]²⁺ + 2 H₂O. Its record lists a doubt.", "ωB97M-V": 35.6, "PBE0-D3(BJ)": 38.2, "r²SCAN-D4": 37.3, "LC-ωPBE-D3(BJ)": 38.0, "CCSD(T)": 38.9}, {"member": "n = 2", "note": "[Pt(C₂H₈N₂)(H₂O)₂]²⁺ + C₂H₈N₂ ⇌ [Pt(C₂H₈N₂)₂]²⁺ + 2 H₂O. Its record lists a doubt.", "ωB97M-V": 29.1, "PBE0-D3(BJ)": 31.3, "r²SCAN-D4": 29.9, "LC-ωPBE-D3(BJ)": 31.8, "CCSD(T)": 32.0}], "agreement": {"margin": 0.5, "all methods": {"on_each_member's_sign": {"agree": 2, "disagree": 0}, "on_each_pair's_order": {"agree": 1, "disagree": 0}}, "PBE0-D3(BJ) against ωB97M-V": {"on_each_member's_sign": {"agree": 2, "disagree": 0}, "on_each_pair's_order": {"agree": 1, "disagree": 0}, "mean_difference": 2.4, "mean_absolute_difference_as_percent_of_the_mean_size": 7.4, "mean_absolute_difference_in_changes_between_members_as_percent_of_their_mean_size": 6.2}, "r²SCAN-D4 against ωB97M-V": {"on_each_member's_sign": {"agree": 2, "disagree": 0}, "on_each_pair's_order": {"agree": 1, "disagree": 0}, "mean_difference": 1.25, "mean_absolute_difference_as_percent_of_the_mean_size": 3.9, "mean_absolute_difference_in_changes_between_members_as_percent_of_their_mean_size": 13.8}, "LC-ωPBE-D3(BJ) against ωB97M-V": {"on_each_member's_sign": {"agree": 2, "disagree": 0}, "on_each_pair's_order": {"agree": 1, "disagree": 0}, "mean_difference": 2.55, "mean_absolute_difference_as_percent_of_the_mean_size": 7.9, "mean_absolute_difference_in_changes_between_members_as_percent_of_their_mean_size": 4.6}, "CCSD(T) against ωB97M-V": {"on_each_member's_sign": {"agree": 2, "disagree": 0}, "on_each_pair's_order": {"agree": 1, "disagree": 0}, "mean_difference": 3.1, "mean_absolute_difference_as_percent_of_the_mean_size": 9.6, "mean_absolute_difference_in_changes_between_members_as_percent_of_their_mean_size": 6.2}}}, {"quantity": "the product's shortest bond from the centre to that ligand, in Å", "methods_and_checks": ["B3LYP-D4 in C-PCM water, with no outer waters. Each species' form was chosen by ωB97M-V, allowing for outer waters, and so needn't be its lowest without them, or in another method."], "members": [{"member": "n = 1", "note": "In [Pt(C₂H₈N₂)(H₂O)₂]²⁺.", "B3LYP-D4": 2.028}, {"member": "n = 2", "note": "In [Pt(C₂H₈N₂)₂]²⁺.", "B3LYP-D4": 2.073}]}]}